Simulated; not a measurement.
{"formula": "SrF2", "space_group": "Fm-3m", "property": "the elastic constants, and the bulk, shear and Young's moduli, in HSE06+D3", "method": {"name": "small strains in HSE06, starting from the crystal as relaxed in HSE06+D3", "program": "dft", "run_in": "HSE06+D3", "as_run": ["The DFT code strained the relaxed crystal in HSE06+D3. Its stresses are corrected for a coarse k-mesh by runs of r²SCAN+rVV10."], "in_general": "The crystal is relaxed in HSE06, with D3 dispersion if its ground state is in HSE06+D3 or has layers, chains or molecules, and strained slightly along each independent direction, in its magnetic order. Each cell's atoms are relaxed on a coarse k-mesh, and r²SCAN's change of stress on a fine one corrects for that, except in magnetic, correlated or nearly gapless insulators. The moduli are Hill's means at 0 K. The DFT code relaxes the crystal and each strained cell's atoms, and gives the stresses. Our own scripts combine them and fit the constants."}, "notes": ["The DFT code strained the relaxed crystal in HSE06+D3. Its stresses are corrected for a coarse k-mesh by runs of r²SCAN+rVV10."], "structure": {"cell": {"a": 5.756}, "sites": [["Sr", "4a", 0, 0, 0], ["F", "8c", 0.25, 0.25, 0.25]], "relaxed_in": "HSE06+D3", "starting_structure": "a measured one from the Crystallography Open Database"}, "values": {"bulk_modulus_in_HSE06+D3_in_GPa": 75, "shear_modulus_in_HSE06+D3_in_GPa": 36, "Young's_modulus_in_HSE06+D3_in_GPa": 93}, "notes_on_the_results": {"notes": ["Elastic constants in GPa (atoms relaxed under strains of about 1%): C₁₁ = 129, C₁₂ = 47.4, C₄₄ = 32.8.", "A polycrystal, by Hill's mean: bulk modulus 74.7 GPa, shear modulus 35.9 GPa, Young's modulus 92.8 GPa, Poisson's ratio 0.29.", "Held at the hybrid's lattice and not its own, and with its atoms relaxed, r²SCAN+rVV10 gives a bulk modulus of 79.1 GPa and a shear modulus of 36.3 GPa."]}, "run_times": {"this_calculation": ["r²SCAN+rVV10 relaxation in a fixed cell for the elastic constants, 3 runs (3 atoms, 7×7×7 k-mesh): from 3 s (1 step) to 9 s (3 steps) on 4 vCPUs (Intel Xeon), summing to 19 s.", "HSE06+D3 relaxation in a fixed cell for the elastic constants, 2 runs (3 atoms, 4×4×4 k-mesh, 3 steps): 5 s each on 16 vCPUs (Intel Xeon).", "r²SCAN+rVV10 single point for the elastic constants, 4 runs (3 atoms): from 2 s (4×4×4 k-mesh) to 3 s (7×7×7 k-mesh) on 4 vCPUs (Intel Xeon), summing to 11 s.", "Together these used 4.7 vCPU-minutes."]}}